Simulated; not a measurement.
{"formula": "MgNi3In2", "space_group": "P6/mmm", "property": "plasma frequency and Fermi velocity", "method": {"name": "r²SCAN", "program": "The DFT code and BoltzTraP2 26.3.1", "known_error": "In our tests on 28 metals, its plasma frequencies missed the measured ones by 13% in the median and were mostly too high, most of all in the magnets Fe and FeSn, at 1.7 and 2.6 times the measured."}, "notes": ["BoltzTraP2 interpolated the bands from 168 irreducible k-points. The sums over the Fermi surface are at 300 K, without spin–orbit coupling. The plasma frequency is Drude's, unscreened. All electrons are taken to have one mean free path λ, which isn't calculated. Correlations that make electrons heavier are left out."], "structure": {"cell": {"a": 5.199, "c": 4.272}, "sites": [["Mg", "1a", 0, 0, 0], ["Ni", "3f", 0.5, 0, 0], ["In", "2d", "1/3", "2/3", 0.5]], "relaxed_in": "r²SCAN", "starting_structure": "a calculated one, made by putting other elements into a structure from the Materials Project or the Crystallography Open Database and relaxing it with the learned potential PET-OMat"}, "values": {"plasma_frequency_eV": 4.97, "rms_fermi_velocity_1e5_m_per_s": 5.99, "resistivity_times_mean_free_path_1e-16_ohm_m2": 12.9, "lowest_plasma_frequency_eV": 3.38, "highest_plasma_frequency_eV": 7.16, "resistivity_times_mean_free_path_along_best_axis_1e-16_ohm_m2": 6.84, "resistivity_times_mean_free_path_along_worst_axis_1e-16_ohm_m2": 23.2}, "ground_state": {"method": "r²SCAN", "program": "dft", "energy_above_hull_meV_per_atom": 46, "magnetic_order": "none"}, "notes_on_the_results": {"notes": ["The plasma frequency is 3.38 eV in the ab plane and 7.16 along c, with a root mean square of 4.97. On their own k-mesh, these sums have 0.44 states per eV and atom at the Fermi level.", "The resistivity times λ is 23.2 × 10⁻¹⁶ Ω m² in the ab plane and 6.84 along c, with a harmonic mean of 12.9."]}, "run_times": {"this_property": ["r²SCAN single point with band energies, 3 runs (6 atoms, 576 k-points): from 14 s (bands at 72 k-points) to 41 s (bands at 320 k-points) on 4 vCPUs (Intel Xeon), summing to 71 s.", "BoltzTraP2, band interpolation and Boltzmann transport, 2 runs (6 atoms, 4 bands): 6 s (72 irreducible k-points) and 6 s (168 irreducible k-points) on 4 vCPUs (Intel Xeon).", "Together these used 5.5 vCPU-minutes."]}}